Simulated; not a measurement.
{"formula": "LaCuS2", "space_group": "P2_1/c", "property": "point defect", "of": {"defect": "interstitial Cu"}, "method": {"name": "DD-RSH-CAM supercell at one k-point, with the atoms held where r²SCAN left them after a search in PBEsol, and corrected for its size", "program": "VASP 6.6.1, with our DFT code for the band gap and the permittivities, and pydefect 0.10.1 for the correction", "known_error": "This sort of defect wasn't checked systematically, but donors' levels deeper than 0.1 eV were 0.4 eV from measured ones on average, and anion vacancies' 0.2 eV."}, "notes": ["Charges from +3 to −1 were calculated, in a supercell of 48 atoms whose images lie 9.9 Å apart. There, at one mean-value k-point, away from Γ, VASP relaxed twelve defect structures with PBEsol, and then, with r²SCAN, the best at each charge that the defect held. A relaxation stops, often at its first step in the second functional, once it is predicted to gain under 4 meV more in the first or 8 meV in the second, and that gain is counted. One that runs out of steps may have up to 50 meV left. The size correction (after Kumagai and Oba) uses a static permittivity of 16.2 to 20.0 by axis.", "Only its likeliest places were calculated, so a lower one may have been missed. Only the nearest neighbours are listed, so longer bonds may be left out.", "A shallow level's depth isn't the hybrid's own, since the model takes its mass and permittivity from the study in r²SCAN.", "The remaining notes are on the crystal's structure and ground state.", "A real form can lie above another if it is made at high pressure or temperature. DFT can also misrank two forms, as r²SCAN puts rutile above anatase, and hcp Co above bcc.", "r²SCAN puts Cu's and Ag's filled d levels too high, so such a compound's gap is typically 0.6 to 1.1 eV too narrow, and can close."], "caution": "Some of these results are doubtful; see the notes after them.", "values": {"host_band_gap_eV": 2.46, "stable_charges": [1, 0], "transition_levels": [{"charges": "+1/0", "above_valence_band_eV": 2.44, "below_conduction_band_eV": 0.02, "kind": "shallow donor"}]}, "structure": {"cell": {"a": 6.618, "b": 7.311, "c": 6.929, "beta": 98.05}, "sites": [["La", "4e", 0.1898, 0.0534, 0.301], ["Cu", "4e", 0.4258, 0.6608, 0.4496], ["S", "4e", 0.092, 0.7261, 0.4984], ["S", "4e", 0.4156, 0.1173, 0.725]], "relaxed_in": "r²SCAN", "starting_structure": "a measured one from the Crystallography Open Database"}, "ground_state": {"method": "r²SCAN", "program": "our DFT code", "energy_above_hull_meV_per_atom": 12, "magnetic_order": "none"}, "notes_on_the_results": {"notes": ["VASP then ran DD-RSH-CAM on three of the defect's structures and on the perfect cell, with the atoms held. Those are the states that were stable in r²SCAN or might become so, and the hybrid hasn't tested any other charge. The valence-band top is the perfect cell's highest level, moved by r²SCAN's step from its k-point to the true top, and the gap of 2.5 eV is DD-RSH-CAM's by our DFT code. DD-RSH-CAM's share of exact exchange falls from 100% at short range to 12% at long range, which is the inverse of the crystal's electronic permittivity, and is half way between at 0.4 Å. In our tests DD-RSH-CAM gives Cu₂O its measured gap, but makes those of CuCl, CuBr and CuI 0.5 to 0.8 eV too wide.", "As the Fermi level rises through the gap, the defect's charge goes from +1 to 0. (+1/0) is shallow: no deeper state of its electron was found, and a hydrogen-like model with a calculated band mass of 0.6 free-electron masses binds it by roughly 0.024 eV. No negative state was found to be stable in the gap (though the crossing (+1/−1) lies only 0.07 eV inside the conduction band).", "Counting from the valence-band top, the study from r²SCAN's energies, in HSE06's gap of 2.2 eV, has (+1/−1) at 2.04 eV. That puts (+1/−1) 0.15 eV below HSE06's conduction-band bottom.", "At a charge of +1, it has 3 S at 2.21 to 2.26 Å and 1 Cu at 2.45 Å, and one Cu atom has moved 1.4 Å away from it.", "Where Cu has a partly filled d or f shell, its levels are less sure, since its structures and spins are r²SCAN's, and a hybrid too can misplace such a shell. Much of the conduction-band bottom lies on La, whose 4f levels r²SCAN misplaces, so the defect's levels are less sure than usual.", "The remaining notes are on the crystal's structure and ground state.", "The crystal lies 12 meV per atom above another structure of this formula, one from our own calculations in space group Pnma."]}, "run_times": {"this_property": ["Our DFT code, r²SCAN DFPT permittivity and Born charges with their ground state (16 atoms, 48 k-points, 5×5×5 k-mesh for the density and further k-points of its own for the field's response): 87 s on 16 vCPUs (AMD EPYC).", "Our DFT code, RPA@r²SCAN dielectric matrix at one q-point with its ground state (16 atoms, 2 k-points, 1,385 empty bands, 150 eV screening cutoff): 40 s on 16 vCPUs (AMD EPYC).", "Our DFT code, DD-RSH-CAM single point (16 atoms, 36 k-points): 2.4 min on 16 vCPUs (AMD EPYC).", "Our DFT code, r²SCAN single point (16 atoms, 36 k-points): 17 s on 4 vCPUs (AMD EPYC).", "Our DFT code, HSE06 single point (16 atoms, 36 k-points): 2.6 min on 16 vCPUs (AMD EPYC).", "Our DFT code, r²SCAN single point with band energies (16 atoms, 60 k-points, bands at 4 k-points): 18 s on 4 vCPUs (AMD EPYC).", "Our DFT code, r²SCAN DFPT Γ-point phonons, permittivity and Born charges with their ground state (16 atoms, 48 k-points, 5×5×5 k-mesh for the density and further k-points of its own for the field's response): 2.1 min on 16 vCPUs (AMD EPYC).", "pydefect, finite-size charge corrections, 14 runs: 2 to 3 s each on 4 vCPUs (AMD EPYC), summing to 31 s.", "Its runs, timed or not, include those on the perfect crystal, and the semilocal search for the defect's structures."]}}